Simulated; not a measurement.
{"formula": "Rb4Cu3Br10", "space_group": "I4/mmm", "property": "phonon spectrum", "method": {"name": "harmonic phonons by finite displacements in r²SCAN+rVV10", "program": "Our DFT code for the forces and phonopy 4.13 for the interpolation, with our own scripts for the force constants and sums", "known_error": "In our tests of r²SCAN, 11 of 136 crystals with a measured structure had an imaginary mode, and in 7 crystals whose lowest mode was at 20i to 73i cm⁻¹, VASP's lay within 9 cm⁻¹ of it."}, "notes": ["The force constants are from frozen waves at 4 distinct wavevectors, on a superlattice that is at least 10 Å across.", "The electrons are smeared by 0.15 eV, which weakens any anomaly that comes from the Fermi surface.", "The zone's boundary is listed only where a wave doubles the cell.", "The forces are those of its calculated ferrimagnetic order at 0 K.", "The k-points can move a metal's low modes far: in our tests a denser mesh raised one by half in one metal, and made a large imaginary one real in another.", "The spectrum is that of this magnetic state, and weak moments that the real metal lacks could hide an instability.", "The dispersion's lines are in the reciprocal axes of the conventional cell, and run from Γ up to the wave that doubles the primitive cell. A point with * is interpolated, which is least sure for the lowest branches, and can make a real mode imaginary.", "A negative frequency is an imaginary one.", "Wavevectors q are in the reciprocal axes of the conventional cell.", "The remaining notes are on the crystal's structure and ground state.", "Without a U, r²SCAN+rVV10 can turn an insulating oxide or halide with moments into a metal.", "r²SCAN+rVV10 can give a metal moments that are too large, or that the real one lacks, and can choose the wrong order."], "caution": "Some of these results are doubtful; see the notes after them.", "structure": {"cell": {"a": 5.096, "c": 37.082}, "sites": [["Rb", "4e", 0, 0, 0.2999], ["Rb", "4e", 0, 0, 0.4321], ["Cu", "2a", 0, 0, 0], ["Cu", "4e", 0, 0, 0.1393], ["Br", "4c", 0, 0.5, 0], ["Br", "4e", 0, 0, 0.0685], ["Br", "4e", 0, 0, 0.2081], ["Br", "8g", 0, 0.5, 0.136]], "relaxed_in": "r²SCAN+rVV10", "starting_structure": "a calculated one from the Alexandria database"}, "values": {"has_imaginary_modes": true, "most_imaginary_frequency_cm-1": -85, "most_imaginary_at": "q = (1/2, 1/2, 0)", "highest_frequency_cm-1": 182, "optical_frequencies_at_gamma_cm-1": [22, 22, 38, 38, 52, 54, 54, 54, 67, 67, 68, 68, 70, 70, 75, 76, 76, 76, 76, 76, 77, 81, 81, 81, 81, 83, 86, 86, 91, 94, 99, 104, 104, 109, 109, 111, 111, 114, 122, 148, 159, 165, 171, 171, 171, 171, 174, 174], "frequencies_at_zone_boundary_cm-1": {"q = (1/2, 1/2, 0)": [-85, -64, -64, -56, 40, 42, 42, 49, 49, 50, 50, 56, 56, 57, 60, 60, 61, 61, 61, 61, 63, 66, 66, 67, 70, 77, 85, 85, 93, 93, 94, 96, 105, 105, 108, 110, 110, 115, 115, 135, 145, 148, 157, 157, 157, 157, 158, 158, 163, 179, 182], "q = (1/2, 0, 1/2)": [-57, 38, 41, 45, 51, 52, 53, 54, 54, 55, 57, 59, 60, 64, 65, 66, 68, 71, 74, 76, 77, 77, 79, 82, 83, 85, 91, 91, 91, 93, 94, 95, 96, 97, 99, 101, 103, 104, 106, 109, 127, 148, 150, 152, 155, 155, 156, 166, 167, 167, 170], "q = (0, 0, 1)": [8, 8, 19, 19, 25, 32, 39, 39, 54, 54, 67, 67, 68, 69, 69, 69, 69, 72, 73, 76, 76, 76, 77, 77, 81, 81, 81, 81, 83, 86, 86, 88, 90, 104, 104, 106, 109, 109, 111, 111, 117, 118, 146, 161, 165, 171, 171, 171, 171, 174, 174]}, "dispersion_cm-1": {"(ζ, 0, 0)": {"ζ = 0": [0, 0, 0, 22, 22, 38, 38, 52, 54, 54, 54, 67, 67, 68, 68, 70, 70, 75, 76, 76, 76, 76, 76, 77, 81, 81, 81, 81, 83, 86, 86, 91, 94, 99, 104, 104, 109, 109, 111, 111, 114, 122, 148, 159, 165, 171, 171, 171, 171, 174, 174], "ζ = 1/2*": [-57, 38, 41, 45, 51, 51, 53, 54, 54, 55, 57, 59, 61, 62, 65, 68, 68, 69, 76, 76, 77, 77, 79, 81, 83, 86, 91, 91, 91, 93, 94, 95, 96, 97, 99, 101, 103, 103, 106, 109, 127, 148, 151, 152, 155, 155, 156, 166, 167, 167, 170], "ζ = 1": [8, 8, 19, 19, 25, 32, 39, 39, 54, 54, 67, 67, 68, 69, 69, 69, 69, 72, 73, 76, 76, 76, 77, 77, 81, 81, 81, 81, 83, 86, 86, 88, 90, 104, 104, 106, 109, 109, 111, 111, 117, 118, 146, 161, 165, 171, 171, 171, 171, 174, 174]}, "(ζ, ζ, 0)": {"ζ = 0": [0, 0, 0, 22, 22, 38, 38, 52, 54, 54, 54, 67, 67, 68, 68, 70, 70, 75, 76, 76, 76, 76, 76, 77, 81, 81, 81, 81, 83, 86, 86, 91, 94, 99, 104, 104, 109, 109, 111, 111, 114, 122, 148, 159, 165, 171, 171, 171, 171, 174, 174], "ζ = 1/4*": [-21, -9, 21, 30, 32, 38, 50, 54, 54, 59, 61, 63, 64, 64, 65, 68, 68, 70, 70, 70, 72, 72, 74, 74, 82, 83, 83, 87, 89, 93, 96, 97, 98, 104, 104, 104, 104, 107, 110, 124, 128, 134, 147, 150, 151, 152, 154, 157, 172, 179, 180], "ζ = 1/2": [-85, -64, -64, -56, 40, 42, 42, 49, 49, 50, 50, 56, 56, 57, 60, 60, 61, 61, 61, 61, 63, 66, 66, 67, 70, 77, 85, 85, 93, 93, 94, 96, 105, 105, 108, 110, 110, 115, 115, 135, 145, 148, 157, 157, 157, 157, 158, 158, 163, 179, 182]}, "(0, 0, ζ)": {"ζ = 0": [0, 0, 0, 22, 22, 38, 38, 52, 54, 54, 54, 67, 67, 68, 68, 70, 70, 75, 76, 76, 76, 76, 76, 77, 81, 81, 81, 81, 83, 86, 86, 91, 94, 99, 104, 104, 109, 109, 111, 111, 114, 122, 148, 159, 165, 171, 171, 171, 171, 174, 174], "ζ = 1/2*": [5, 5, 14, 21, 21, 39, 39, 42, 54, 54, 62, 67, 67, 68, 68, 70, 70, 73, 76, 76, 76, 76, 76, 78, 81, 81, 81, 81, 83, 86, 86, 90, 91, 103, 104, 104, 109, 109, 111, 111, 115, 121, 147, 160, 165, 171, 171, 171, 171, 174, 174], "ζ = 1": [8, 8, 19, 19, 25, 32, 39, 39, 54, 54, 67, 67, 68, 69, 69, 69, 69, 72, 73, 76, 76, 76, 77, 77, 81, 81, 81, 81, 83, 86, 86, 88, 90, 104, 104, 106, 109, 109, 111, 111, 117, 118, 146, 161, 165, 171, 171, 171, 171, 174, 174]}}, "density_of_states": {"bin_width_cm-1": 10, "percent_of_modes": [0, 1, 2, 2, 5, 8, 15, 12, 8, 8, 11, 3, 2, 1, 3, 7, 3, 4, 1], "percent_imaginary": 2.9}, "mean_frequency_cm-1": null, "zero_point_energy_meV_per_atom": null, "vibrational_entropy_J_per_K_mol_atoms": null, "isochoric_heat_capacity_J_per_K_mol_atoms": null}, "ground_state": {"method": "r²SCAN+rVV10", "program": "our DFT code", "energy_above_hull_meV_per_atom": 11, "magnetic_order": "ferrimagnetic", "kind_of_order_is_decided_in_this_method": false}, "notes_on_the_results": {"notes": ["The imaginary modes weren't calculated again with more k-points, although too few can make one where the bands are steep.", "There are imaginary modes at 2 of the 4 wavevectors that were calculated. The lowest calculated mode is 85i cm⁻¹ at q = (1/2, 1/2, 0). It has 100% of its kinetic energy on Br, and moves the atoms mostly perpendicular to c. Br moves furthest. So in r²SCAN the crystal would distort at 0 K, but that functional can invent such a mode in a magnetic metal. In our test it gave a stable ferromagnet (hcp Co) a mode of about 250i cm⁻¹ in two codes, where PBEsol has a real one at 266 cm⁻¹.", "The sums over the modes don't count as values, since they need every mode to be real. With every imaginary mode, which is 2.9% of all, taken as a real one of the same size, the sums over the zone give a mean frequency of 91 cm⁻¹, a zero-point energy of 16.9 meV per atom, and at 298 K an entropy of 48.6 and a heat capacity of 24.5 J/(K·mol of atoms).", "It's calculated as a metal, without LO–TO splitting, so if the real crystal has a gap, the top of each band of modes may be too low.", "The remaining notes are on the crystal's structure and ground state.", "The magnetic order is undecided, since the lowest states are too close to rank with confidence."]}, "run_times": {"this_property": ["Our DFT code, r²SCAN+rVV10 single point, 52 runs (spin-polarised): from 17 s (17 atoms, 200 k-points) to 9.2 min (34 atoms, 100 k-points) on 16 vCPUs, summing to 3.0 h.", "phonopy, phonon spectrum and thermal properties from given force constants (17 atoms): 2 s on 4 vCPUs (AMD EPYC).", "phonopy, phonon density of states from given force constants (17 atoms): 1 s on 4 vCPUs (AMD EPYC).", "phonopy, phonon dispersion from given force constants (17 atoms): 1 s on 4 vCPUs (AMD EPYC).", "Together these used 48 vCPU-hours."]}}